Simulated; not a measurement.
{"formula": "KCa2ReN4", "space_group": "Pmn2_1", "property": "spin–orbit splittings at the band edges", "method": {"name": "r²SCAN with spin–orbit coupling", "program": "dft", "known_error": "In our tests on 11 semiconductors with no atom heavier than tellurium, r²SCAN's split-off energies were typically 5% under the measured ones (in Carrier and Wei, arXiv:cond-mat/0403409), while its gaps are usually too narrow, and its spin splittings have had only one test against measurement (Sakano et al., arXiv:1205.3005)."}, "notes": ["The bands, and so the gap, were made self-consistent with spin–orbit coupling, with no atom moved.", "Coordinates of k are in the reciprocal axes of the conventional cell.", "The remaining notes are on the crystal's structure and ground state.", "The gap in r²SCAN is typically 20 to 30% too narrow, by our tests."], "structure": {"cell": {"a": 8.341, "b": 5.901, "c": 5.7}, "sites": [["K", "2a", 0, 0.2081, 0], ["Ca", "4b", 0.2475, 0.3015, 0.486], ["Re", "2a", 0, 0.803, 0.4642], ["N", "2a", 0, 0.1074, 0.5123], ["N", "2a", 0, 0.7581, 0.1501], ["N", "4b", 0.1825, 0.6783, 0.5838]], "relaxed_in": "r²SCAN", "starting_structure": "a calculated one from the Alexandria database"}, "values": {"r²SCAN_gap_without_the_coupling_eV": 3.22, "r²SCAN_gap_with_the_coupling_eV": 3.21, "valence_top_at": "near k = (0.08, 0, 0)", "conduction_bottom_at": "near k = (0.08, 0.5, 0.42)", "valence_spin_splitting_meV": 1, "conduction_spin_splitting_meV": 6}, "ground_state": {"method": "r²SCAN", "program": "dft", "energy_above_hull_meV_per_atom": 0, "magnetic_order": "none"}, "notes_on_the_results": {"notes": ["Without the coupling, neither edge is a threefold level that lies clear of the other bands, so no split-off energy is given.", "Spins at the valence edge: the band's two branches lie 1.0 meV apart. The edge lies 0.063 Å⁻¹ from Γ, where time reversal makes them meet, and 2.1 meV higher than the band there. That is more than the splitting, so the edge has been moved by something else, and no linear coefficient describes it.", "Spins at the conduction edge: the band's two branches lie 6.1 meV apart. The edge lies 0.111 Å⁻¹ from the zone-boundary point k = (0, 0.5, 0.5), where time reversal makes them meet, and 25 meV lower than the band there. That is more than the splitting, so the edge has been moved by something else, and no linear coefficient describes it."]}, "run_times": {"this_property": ["r²SCAN+SOC single point with band energies (16 atoms, 36 k-points, with a search for the band edges over many further k-points): 60 s on 16 vCPUs (AMD EPYC)."]}}